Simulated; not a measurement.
{"series": "dissociative adsorption, as the strain changes (reaction: SiH₃CH₃(g) → SiH₂CH₃* + H*; crystal: Si₀.₇₅Ge₀.₂₅; face: (001)-2×1; cover of the other sites: none; at the two atoms of one dimer (bare Si and bare Si))", "what_changes": "the strain", "about": "These values are gathered from the members' own records, and the series may have further members that aren't given here. A pair of members is compared in the methods that have both. The methods disagree on it if two put it in opposite orders, each by more than any stated margin, and it's otherwise too close to tell if one is within that margin. Signs are counted likewise. A percentage is null where the mean size is within the margin. Agreement between methods doesn't show that they're right.", "quantities": [{"quantity": "the barrier from the lowest earlier minimum on the surface to the saddle, in eV", "methods_and_checks": ["Plane-wave PAW DFT on slabs in the DFT code, with no zero-point terms. A learned potential proposed the structures, r²SCAN+rVV10 converged them, and any other method is a single point on those. This sort of step missed our check against measurements. Against 3 measured activation energies of hydrides' and HCl's sticking on Si(001) and Ge(001), with zero-point terms added and the lowest of our mechanisms for each, r²SCAN+rVV10 was off by 0.33 eV on average (98% of their mean size), and too low in each. On the same structures the error was 0.26 eV (77%) in HSE06-D3(BJ), 0.21 eV (62%) in rev-vdW-DF2, 0.19 eV (57%) in RPBE. An apparent activation energy of sticking is only a rough measure of the saddle's energy from the gas. RPBE has no dispersion term, so can put a state that dispersion binds, as it does a large adsorbed molecule, far too high. The methods' agreement is therefore also counted without it."], "members": [{"member": "that of growth on Si", "r²SCAN+rVV10": 0.41, "HSE06-D3(BJ)": 0.46, "rev-vdW-DF2": 0.47, "RPBE": 0.28}, {"member": "none", "r²SCAN+rVV10": 0.42, "HSE06-D3(BJ)": 0.46, "rev-vdW-DF2": 0.47, "RPBE": 0.28}], "agreement": {"margin": 0.03, "all methods but RPBE": {"on_each_member's_sign": {"agree": 2, "disagree": 0}, "on_each_pair's_order": {"agree": 0, "disagree": 0, "too_close_to_tell": 1}}, "all methods": {"on_each_member's_sign": {"agree": 2, "disagree": 0}, "on_each_pair's_order": {"agree": 0, "disagree": 0, "too_close_to_tell": 1}}, "HSE06-D3(BJ) against r²SCAN+rVV10": {"on_each_member's_sign": {"agree": 2, "disagree": 0}, "on_each_pair's_order": {"agree": 0, "disagree": 0, "too_close_to_tell": 1}, "mean_difference": 0.045, "mean_absolute_difference_as_percent_of_the_mean_size": 10.8, "mean_absolute_difference_in_changes_between_members_as_percent_of_their_mean_size": null}, "rev-vdW-DF2 against r²SCAN+rVV10": {"on_each_member's_sign": {"agree": 2, "disagree": 0}, "on_each_pair's_order": {"agree": 0, "disagree": 0, "too_close_to_tell": 1}, "mean_difference": 0.055, "mean_absolute_difference_as_percent_of_the_mean_size": 13.3, "mean_absolute_difference_in_changes_between_members_as_percent_of_their_mean_size": null}, "RPBE against r²SCAN+rVV10": {"on_each_member's_sign": {"agree": 2, "disagree": 0}, "on_each_pair's_order": {"agree": 0, "disagree": 0, "too_close_to_tell": 1}, "mean_difference": -0.135, "mean_absolute_difference_as_percent_of_the_mean_size": 32.5, "mean_absolute_difference_in_changes_between_members_as_percent_of_their_mean_size": null}}}, {"quantity": "the largest rise on the whole way from the reactants to the products, any desorption included, in eV", "methods_and_checks": ["Plane-wave PAW DFT on slabs in the DFT code, with no zero-point terms. A learned potential proposed the structures, r²SCAN+rVV10 converged them, and any other method is a single point on those. This sort of step missed our check against measurements. Against 3 measured activation energies of hydrides' and HCl's sticking on Si(001) and Ge(001), with zero-point terms added and the lowest of our mechanisms for each, r²SCAN+rVV10 was off by 0.33 eV on average (98% of their mean size), and too low in each. On the same structures the error was 0.26 eV (77%) in HSE06-D3(BJ), 0.21 eV (62%) in rev-vdW-DF2, 0.19 eV (57%) in RPBE. An apparent activation energy of sticking is only a rough measure of the saddle's energy from the gas. RPBE has no dispersion term, so can put a state that dispersion binds, as it does a large adsorbed molecule, far too high. The methods' agreement is therefore also counted without it."], "members": [{"member": "that of growth on Si", "r²SCAN+rVV10": 0.41, "HSE06-D3(BJ)": 0.46, "rev-vdW-DF2": 0.47, "RPBE": 0.35}, {"member": "none", "r²SCAN+rVV10": 0.42, "HSE06-D3(BJ)": 0.46, "rev-vdW-DF2": 0.47, "RPBE": 0.32}], "agreement": {"margin": 0.03, "all methods but RPBE": {"on_each_member's_sign": {"agree": 2, "disagree": 0}, "on_each_pair's_order": {"agree": 0, "disagree": 0, "too_close_to_tell": 1}}, "all methods": {"on_each_member's_sign": {"agree": 2, "disagree": 0}, "on_each_pair's_order": {"agree": 0, "disagree": 0, "too_close_to_tell": 1}}, "HSE06-D3(BJ) against r²SCAN+rVV10": {"on_each_member's_sign": {"agree": 2, "disagree": 0}, "on_each_pair's_order": {"agree": 0, "disagree": 0, "too_close_to_tell": 1}, "mean_difference": 0.045, "mean_absolute_difference_as_percent_of_the_mean_size": 10.8, "mean_absolute_difference_in_changes_between_members_as_percent_of_their_mean_size": null}, "rev-vdW-DF2 against r²SCAN+rVV10": {"on_each_member's_sign": {"agree": 2, "disagree": 0}, "on_each_pair's_order": {"agree": 0, "disagree": 0, "too_close_to_tell": 1}, "mean_difference": 0.055, "mean_absolute_difference_as_percent_of_the_mean_size": 13.3, "mean_absolute_difference_in_changes_between_members_as_percent_of_their_mean_size": null}, "RPBE against r²SCAN+rVV10": {"on_each_member's_sign": {"agree": 2, "disagree": 0}, "on_each_pair's_order": {"agree": 0, "disagree": 0, "too_close_to_tell": 1}, "mean_difference": -0.08, "mean_absolute_difference_as_percent_of_the_mean_size": 19.3, "mean_absolute_difference_in_changes_between_members_as_percent_of_their_mean_size": null}}}, {"quantity": "the saddle's energy from the gas, in eV", "methods_and_checks": ["Plane-wave PAW DFT on slabs in the DFT code, with no zero-point terms. A learned potential proposed the structures, r²SCAN+rVV10 converged them, and any other method is a single point on those. This sort of step missed our check against measurements. Against 3 measured activation energies of hydrides' and HCl's sticking on Si(001) and Ge(001), with zero-point terms added and the lowest of our mechanisms for each, r²SCAN+rVV10 was off by 0.33 eV on average (98% of their mean size), and too low in each. On the same structures the error was 0.26 eV (77%) in HSE06-D3(BJ), 0.21 eV (62%) in rev-vdW-DF2, 0.19 eV (57%) in RPBE. An apparent activation energy of sticking is only a rough measure of the saddle's energy from the gas. RPBE has no dispersion term, so can put a state that dispersion binds, as it does a large adsorbed molecule, far too high. The methods' agreement is therefore also counted without it."], "members": [{"member": "that of growth on Si", "r²SCAN+rVV10": -0.26, "HSE06-D3(BJ)": -0.33, "rev-vdW-DF2": -0.11, "RPBE": 0.35}, {"member": "none", "r²SCAN+rVV10": -0.28, "HSE06-D3(BJ)": -0.35, "rev-vdW-DF2": -0.14, "RPBE": 0.32}], "agreement": {"margin": 0.03, "all methods but RPBE": {"on_each_member's_sign": {"agree": 2, "disagree": 0}, "on_each_pair's_order": {"agree": 0, "disagree": 0, "too_close_to_tell": 1}}, "all methods": {"on_each_member's_sign": {"agree": 0, "disagree": 2}, "on_each_pair's_order": {"agree": 0, "disagree": 0, "too_close_to_tell": 1}}, "HSE06-D3(BJ) against r²SCAN+rVV10": {"on_each_member's_sign": {"agree": 2, "disagree": 0}, "on_each_pair's_order": {"agree": 0, "disagree": 0, "too_close_to_tell": 1}, "mean_difference": -0.07, "mean_absolute_difference_as_percent_of_the_mean_size": 25.9, "mean_absolute_difference_in_changes_between_members_as_percent_of_their_mean_size": null}, "rev-vdW-DF2 against r²SCAN+rVV10": {"on_each_member's_sign": {"agree": 2, "disagree": 0}, "on_each_pair's_order": {"agree": 0, "disagree": 0, "too_close_to_tell": 1}, "mean_difference": 0.145, "mean_absolute_difference_as_percent_of_the_mean_size": 53.7, "mean_absolute_difference_in_changes_between_members_as_percent_of_their_mean_size": null}, "RPBE against r²SCAN+rVV10": {"on_each_member's_sign": {"agree": 0, "disagree": 2}, "on_each_pair's_order": {"agree": 0, "disagree": 0, "too_close_to_tell": 1}, "mean_difference": 0.605, "mean_absolute_difference_as_percent_of_the_mean_size": 224.1, "mean_absolute_difference_in_changes_between_members_as_percent_of_their_mean_size": null}}}, {"quantity": "the adsorption energy, in eV", "methods_and_checks": ["Plane-wave PAW DFT on slabs in the DFT code, with no zero-point terms. A learned potential proposed the structures, r²SCAN+rVV10 converged them, and any other method is a single point on those. This sort of step missed our check against measurements. Against 3 measured activation energies of hydrides' and HCl's sticking on Si(001) and Ge(001), with zero-point terms added and the lowest of our mechanisms for each, r²SCAN+rVV10 was off by 0.33 eV on average (98% of their mean size), and too low in each. On the same structures the error was 0.26 eV (77%) in HSE06-D3(BJ), 0.21 eV (62%) in rev-vdW-DF2, 0.19 eV (57%) in RPBE. An apparent activation energy of sticking is only a rough measure of the saddle's energy from the gas. RPBE has no dispersion term, so can put a state that dispersion binds, as it does a large adsorbed molecule, far too high. The methods' agreement is therefore also counted without it."], "members": [{"member": "that of growth on Si", "r²SCAN+rVV10": -0.67, "HSE06-D3(BJ)": -0.79, "rev-vdW-DF2": -0.58, "RPBE": 0.07}, {"member": "none", "r²SCAN+rVV10": -0.69, "HSE06-D3(BJ)": -0.81, "rev-vdW-DF2": -0.61, "RPBE": 0.04}], "agreement": {"margin": 0.03, "all methods but RPBE": {"on_each_member's_sign": {"agree": 2, "disagree": 0}, "on_each_pair's_order": {"agree": 0, "disagree": 0, "too_close_to_tell": 1}}, "all methods": {"on_each_member's_sign": {"agree": 0, "disagree": 2}, "on_each_pair's_order": {"agree": 0, "disagree": 0, "too_close_to_tell": 1}}, "HSE06-D3(BJ) against r²SCAN+rVV10": {"on_each_member's_sign": {"agree": 2, "disagree": 0}, "on_each_pair's_order": {"agree": 0, "disagree": 0, "too_close_to_tell": 1}, "mean_difference": -0.12, "mean_absolute_difference_as_percent_of_the_mean_size": 17.6, "mean_absolute_difference_in_changes_between_members_as_percent_of_their_mean_size": null}, "rev-vdW-DF2 against r²SCAN+rVV10": {"on_each_member's_sign": {"agree": 2, "disagree": 0}, "on_each_pair's_order": {"agree": 0, "disagree": 0, "too_close_to_tell": 1}, "mean_difference": 0.085, "mean_absolute_difference_as_percent_of_the_mean_size": 12.5, "mean_absolute_difference_in_changes_between_members_as_percent_of_their_mean_size": null}, "RPBE against r²SCAN+rVV10": {"on_each_member's_sign": {"agree": 0, "disagree": 2}, "on_each_pair's_order": {"agree": 0, "disagree": 0, "too_close_to_tell": 1}, "mean_difference": 0.735, "mean_absolute_difference_as_percent_of_the_mean_size": 108.1, "mean_absolute_difference_in_changes_between_members_as_percent_of_their_mean_size": null}}}, {"quantity": "the reaction energy, in eV", "methods_and_checks": ["Plane-wave PAW DFT on slabs in the DFT code, with no zero-point terms. A learned potential proposed the structures, r²SCAN+rVV10 converged them, and any other method is a single point on those. This sort of step missed our check against measurements. Against 3 measured activation energies of hydrides' and HCl's sticking on Si(001) and Ge(001), with zero-point terms added and the lowest of our mechanisms for each, r²SCAN+rVV10 was off by 0.33 eV on average (98% of their mean size), and too low in each. On the same structures the error was 0.26 eV (77%) in HSE06-D3(BJ), 0.21 eV (62%) in rev-vdW-DF2, 0.19 eV (57%) in RPBE. An apparent activation energy of sticking is only a rough measure of the saddle's energy from the gas. RPBE has no dispersion term, so can put a state that dispersion binds, as it does a large adsorbed molecule, far too high. The methods' agreement is therefore also counted without it."], "members": [{"member": "that of growth on Si", "r²SCAN+rVV10": -2.28, "HSE06-D3(BJ)": -2.36, "rev-vdW-DF2": -2.05, "RPBE": -1.57}, {"member": "none", "r²SCAN+rVV10": -2.3, "HSE06-D3(BJ)": -2.37, "rev-vdW-DF2": -2.06, "RPBE": -1.61}], "agreement": {"margin": 0.03, "all methods but RPBE": {"on_each_member's_sign": {"agree": 2, "disagree": 0}, "on_each_pair's_order": {"agree": 0, "disagree": 0, "too_close_to_tell": 1}}, "all methods": {"on_each_member's_sign": {"agree": 2, "disagree": 0}, "on_each_pair's_order": {"agree": 0, "disagree": 0, "too_close_to_tell": 1}}, "HSE06-D3(BJ) against r²SCAN+rVV10": {"on_each_member's_sign": {"agree": 2, "disagree": 0}, "on_each_pair's_order": {"agree": 0, "disagree": 0, "too_close_to_tell": 1}, "mean_difference": -0.075, "mean_absolute_difference_as_percent_of_the_mean_size": 3.3, "mean_absolute_difference_in_changes_between_members_as_percent_of_their_mean_size": null}, "rev-vdW-DF2 against r²SCAN+rVV10": {"on_each_member's_sign": {"agree": 2, "disagree": 0}, "on_each_pair's_order": {"agree": 0, "disagree": 0, "too_close_to_tell": 1}, "mean_difference": 0.235, "mean_absolute_difference_as_percent_of_the_mean_size": 10.3, "mean_absolute_difference_in_changes_between_members_as_percent_of_their_mean_size": null}, "RPBE against r²SCAN+rVV10": {"on_each_member's_sign": {"agree": 2, "disagree": 0}, "on_each_pair's_order": {"agree": 0, "disagree": 0, "too_close_to_tell": 1}, "mean_difference": 0.7, "mean_absolute_difference_as_percent_of_the_mean_size": 30.6, "mean_absolute_difference_in_changes_between_members_as_percent_of_their_mean_size": null}}}]}